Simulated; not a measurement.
{"subject": "A step of wet etching: the Si–Si bond of SiH(OH)–SiH₂ in the ring SiH(OH)(SiH₂)₄, attacked in water by OH⁻, with 3 further water molecules", "context": "The cluster is a free molecule that stands for one site of amorphous silicon, with no lattice to hold it. The etchant is met in TMAH, KOH and ammonia baths. Clusters and etchants are crossed systematically, so this needn't be a workable etch, and one step's rate isn't a film's etch rate.", "cluster_smiles": "O[SiH:1]1[SiH2][SiH2][SiH2][SiH2:2]1", "etchant_smiles": "[OH-:3]", "numbered_atoms": "1 is the centre, 2 leaves it, and 3 or an atom like it attacks. Protons on N, O, S and halogens are free to move, so the names are of the starting forms.", "total_charge": -1, "method": {"search": "A learned potential (OrbMol-v2), with a correction for the solvent that we fitted to DFT, searched at random for the complexes, intermediates and saddles, with protons passing directly or by way of the other molecules. It kept only paths on which the named etchant breaks the named bond, though a water may bind the centre too, and which leave the cluster's other bonds whole. So an attack by another of the molecules, on another bond or on a capping group may be faster. Most of that search ran on a quicker network that we taught to copy the potential, which then refined the lowest. All structures are closed shells, so no path by way of radicals, or of the solid's own electrons and holes, was searched.", "structures_and_vibrations": "B3LYP-D4 in PySCF, in a C-PCM continuum of water with SMD's radii (but at least 2 Å for metals), then converged the lowest candidates, followed each saddle downhill to both its ends by relaxations in short steps, and gave the vibrations, by differences of its forces. Its basis is def2-SVP on H to F, and def2-TZVP on heavier atoms without the main groups' f functions, with diffuse functions on N, chalcogens and halogens. Every structure, vibration and energy here is from DFT or beyond. ", "energies": "Final energies are single points by PySCF, in the def2-TZVPD basis with density fitting, in SMD's continuum of water at 25 °C, with SMD18's radii for Br and I and at least 2 Å for each metal. Elements past Kr have def2's scalar-relativistic core potentials, and there is no other relativity, no spin–orbit coupling and no counterpoise correction. The second continuum is C-PCM, with 1.2 times the van der Waals radii (1.32 Å for H, and at least 2.4 Å for metals) and no surface tensions. The values in a vacuum are on the same structures. There most ions with two or more negative charges don't bind their last electrons, which only the basis holds in. CCSD(T) is a composite estimate of its basis limit in a vacuum, with ωB97M-V's solvation energy added: Hartree–Fock in quadruple zeta, MP2's correlation extrapolated from triple and quadruple zeta (both by PySCF), and Psi4's DLPNO-CCSD(T) less its local MP2 in triple zeta, with its normal cut-offs, but for a tight one on pairs and looser ones on triples. The bases are jun-cc-pV(n+d)Z for H, B to F and Al to Cl, cc-pwCVnZ for the d block, and aug-cc-pwCVnZ less its highest diffuse shell for the heavier p block, with core potentials from Cu on. The d block's outer cores and the heavier p block's d shells are correlated, and other cores are frozen. On 14 small reactions of ours, the local approximation was 0.014 eV (0.6% of their mean size) from canonical CCSD(T) on average, and at most 0.04 eV (3%), and bound every complex a little too weakly.", "charges_and_bond_orders": "Charges, Wiberg's bond orders (both in intrinsic atomic orbitals) and frontier levels are ωB97M-V's in SMD. Atoms are numbered by their lines in that point's own structure, and angles are in degrees.", "free_energies": "A free energy adds to each method's energy the zero-point and thermal terms of a rigid rotor and harmonic oscillator, with Grimme's free-rotor entropy for soft modes, at 1 mol/L. Each state is the lowest arrangement that was found for it, with no symmetry number or entropy of conformers, so values are for one bond. Changes of conformer and of hydrogen bonds, the moves of protons away from an intermediate's centre or within the reactants' and products' complexes, and a metal's uptake of water are all taken to be fast.", "barriers_and_rates": "The barrier is the largest rise in free energy along the path, from the separate reactants, their complex, or any intermediate that is reached before that rise's top. B3LYP-D4, with estimated thermal terms, judges which minima off the path are so reached. But where such a minimum seemed deep enough to raise the barrier, and its way in lay within about 30 kJ/mol of that top, ωB97M-V at 25 °C settles it for all methods. Every method's barrier is along the path that is lowest by ωB97M-V, which needn't be its own lowest. Rates are Eyring's, with no tunnelling or recrossing. The continuum is that of pure water at 25 °C at every temperature, which is a rough stand-in for a hot or concentrated bath, and its own entropy is counted in the energy. Bringing molecules together costs a gas's entropy here, so a barrier from the separate reactants probably grows too fast with temperature, by roughly 15 kJ/mol in 100 K, and these rates give no reliable activation energy."}, "known_errors": "These calculations missed their check against measurements, in every method. On 31 measured rates of molecules in water, ωB97M-V's barriers are 13 kJ/mol (17%) off on average, which is over a hundredfold in rate. It orders 49 of 53 clearly different pairs of molecules' rates rightly, but its differences are about as far off as the measured ones are large. Against 19 etch rates of Si, Ge and their compounds, each taken as one site's barrier, it's 27 kJ/mol (30%) off, and orders only 16 of 21 clear pairs rightly, so it doesn't predict selectivities. Its 22 activation energies are 30 kJ/mol (51%) too low on average. No molecule tested an oxidation, fluoride's attack on Si, or any bond of Si or Ge but Si–O, and nothing tested HfO₂, ZrO₂, a low-k film or any III–V compound but AlN. For Si–Si and Si–H bonds, ωB97M-V's barriers are 4 kJ/mol (5%) off on average against five etch rates of silicon, in baths with no oxidant. Water's own path also runs in such a bath, so a barrier above water's doesn't mean that this etchant slows the step. In our own tests, three new searches in place of the one, with an earlier and less thorough way of following them up, moved 102 barriers by 4 kJ/mol (6%) on average, 13 of them by over 10, and by at most 26. Converging and vibrating the structures again in a triple-zeta basis on every atom moved 21 smaller cases' barriers by 1.2 kJ/mol (1.4%) on average, and by at most 4. The forces leave out the grid's response. Adding it, on a finer grid, moved 34 structures' free energies by 0.3 kJ/mol on average (0.4% of a typical barrier), and by at most 3.", "separate_reactants": {"about": "The zero of every level is the cluster alone at 1 mol/L, and the etchant together with its waters at 1 mol/L, each in the continuum.", "cluster": {"centre": "Si2", "centre's_charge": 0.72, "centre's_neighbours": [{"atoms": "Si2–Si6", "group": "SiH₂(Si), which leaves", "length_ang": 2.358, "bond_order": 0.95, "charge": 0.17}, {"atoms": "Si2–O1", "group": "OH", "length_ang": 1.673, "bond_order": 0.75, "charge": -0.9, "hydrogen_bonds_accepted": 0, "angle_from_the_leaving_atom": 116}, {"atoms": "Si2–Si3", "group": "SiH₂(Si)", "length_ang": 2.361, "bond_order": 0.95, "charge": 0.16, "angle_from_the_leaving_atom": 103}, {"atoms": "Si2–H8", "group": "H", "length_ang": 1.486, "bond_order": 0.93, "charge": -0.14, "angle_from_the_leaving_atom": 109}], "highest_filled_eV": -8.908, "lowest_empty_eV": 0.419}, "etchant_with_its_waters": {"molecules": "OH⁻ + 3 H₂O", "highest_filled_eV": -9.85}}, "mechanism": "associative: the centre takes a new group, and the bond breaks afterwards", "lowest_path_found": [{"point": "the reactants' complex", "molecules": "Si₅H₉O⁻ + 4 H₂O", "free_energy_at_25_C_kJ_per_mol": {"ωB97M-V": -10.9, "PBE0-D3(BJ)": -10.9, "r²SCAN-D4": -15.9, "LC-ωPBE-D3(BJ)": -4.7, "ωB97M-V in C-PCM": -11.8}, "energy_without_thermal_terms_by_ωB97M-V_kJ_per_mol": -86.7, "centre": "Si2", "centre's_charge": 0.75, "centre's_neighbours": [{"atoms": "Si2–Si6", "group": "SiH₂(Si), which leaves", "length_ang": 2.367, "bond_order": 0.92, "charge": 0.13}, {"atoms": "Si2–O1", "group": "O", "length_ang": 1.615, "bond_order": 0.9, "charge": -1.03, "hydrogen_bonds_accepted": 3, "angle_from_the_leaving_atom": 111}, {"atoms": "Si2–Si3", "group": "SiH₂(Si)", "length_ang": 2.367, "bond_order": 0.92, "charge": 0.13, "angle_from_the_leaving_atom": 98}, {"atoms": "Si2–H12", "group": "H", "length_ang": 1.499, "bond_order": 0.88, "charge": -0.18, "angle_from_the_leaving_atom": 111}]}, {"point": "saddle 1", "what": "Between the two ends of its descents, Si2–O10 forms and H27 moves from O10 to O7.", "unstable_mode_per_cm": "730i", "that_mode_mostly_changes": ["O7–H27", "O10–H27"], "free_energy_at_25_C_kJ_per_mol": {"ωB97M-V": 24.0, "PBE0-D3(BJ)": 30.3, "r²SCAN-D4": 22.1, "LC-ωPBE-D3(BJ)": 28.1, "ωB97M-V in C-PCM": 23.1}, "energy_without_thermal_terms_by_ωB97M-V_kJ_per_mol": -37.3, "centre": "Si2", "centre's_charge": 0.72, "centre's_neighbours": [{"atoms": "Si2–Si6", "group": "SiH₂(Si), which leaves", "length_ang": 2.355, "bond_order": 0.95, "charge": 0.18}, {"atoms": "Si2–O1", "group": "OH", "length_ang": 1.698, "bond_order": 0.69, "charge": -0.92, "hydrogen_bonds_accepted": 0, "angle_from_the_leaving_atom": 109}, {"atoms": "Si2–Si3", "group": "SiH₂(Si)", "length_ang": 2.353, "bond_order": 0.95, "charge": 0.17, "angle_from_the_leaving_atom": 108}, {"atoms": "Si2–O10", "group": "OH₂", "length_ang": 2.74, "bond_order": 0.09, "charge": -0.83, "hydrogen_bonds_accepted": 1, "angle_from_the_leaving_atom": 73}, {"atoms": "Si2–H12", "group": "H", "length_ang": 1.481, "bond_order": 0.93, "charge": -0.14, "angle_from_the_leaving_atom": 115}], "other_changing_bonds": [{"atoms": "O7–H27", "length_ang": 1.258, "bond_order": 0.4}, {"atoms": "O10–H27", "length_ang": 1.173, "bond_order": 0.47}]}, {"point": "intermediate 1", "what": "an adduct", "molecules": "Si₅H₁₁O₂⁻ + 3 H₂O", "free_energy_at_25_C_kJ_per_mol": {"ωB97M-V": -4.0, "PBE0-D3(BJ)": 3.4, "r²SCAN-D4": -0.8, "LC-ωPBE-D3(BJ)": 4.7, "ωB97M-V in C-PCM": -8.2}, "energy_without_thermal_terms_by_ωB97M-V_kJ_per_mol": -76.6, "centre": "Si2", "centre's_charge": 0.84, "centre's_neighbours": [{"atoms": "Si2–Si6", "group": "SiH₂(Si), which leaves", "length_ang": 2.355, "bond_order": 0.91, "charge": 0.12}, {"atoms": "Si2–O1", "group": "OH", "length_ang": 1.725, "bond_order": 0.64, "charge": -0.88, "hydrogen_bonds_accepted": 1, "angle_from_the_leaving_atom": 126}, {"atoms": "Si2–Si3", "group": "SiH₂(Si)", "length_ang": 2.359, "bond_order": 0.91, "charge": 0.14, "angle_from_the_leaving_atom": 110}, {"atoms": "Si2–O7", "group": "OH", "length_ang": 1.817, "bond_order": 0.46, "charge": -0.87, "hydrogen_bonds_accepted": 2, "angle_from_the_leaving_atom": 95}, {"atoms": "Si2–H12", "group": "H", "length_ang": 1.593, "bond_order": 0.7, "charge": -0.3, "angle_from_the_leaving_atom": 84}], "imaginary_modes_counted_as_real_per_cm": ["27i"]}, {"point": "held point 1", "what": "No clearly lower saddle was found for this part, in which Si2–Si6 breaks. So B3LYP-D4 held that bond at a series of lengths, and relaxed each structure from its neighbour, starting from an arrangement that the learned potential had searched for. This is that scan's highest point.", "scan's_lengths_ang": [2.51, 2.66, 2.82, 2.98], "scan's_B3LYP-D4_energies_above_a_minimum_with_the_bond_whole_kJ_per_mol": [6.1, 5.6, 5.3, 5.2], "free_energy_at_25_C_kJ_per_mol": {"ωB97M-V": 5.3, "PBE0-D3(BJ)": 11.9, "r²SCAN-D4": 6.0, "LC-ωPBE-D3(BJ)": 19.5, "ωB97M-V in C-PCM": -1.2}, "energy_without_thermal_terms_by_ωB97M-V_kJ_per_mol": -70.2, "centre": "Si2", "centre's_charge": 0.93, "centre's_neighbours": [{"atoms": "Si2–Si6", "group": "SiH₂(Si), which leaves", "length_ang": 2.506, "bond_order": 0.74, "charge": -0.01}, {"atoms": "Si2–O1", "group": "OH", "length_ang": 1.811, "bond_order": 0.46, "charge": -0.87, "hydrogen_bonds_accepted": 2, "angle_from_the_leaving_atom": 174}, {"atoms": "Si2–Si3", "group": "SiH₂(Si)", "length_ang": 2.369, "bond_order": 0.9, "charge": 0.1, "angle_from_the_leaving_atom": 89}, {"atoms": "Si2–O7", "group": "OH", "length_ang": 1.715, "bond_order": 0.66, "charge": -0.87, "hydrogen_bonds_accepted": 1, "angle_from_the_leaving_atom": 94}, {"atoms": "Si2–H12", "group": "H", "length_ang": 1.507, "bond_order": 0.83, "charge": -0.22, "angle_from_the_leaving_atom": 84}]}, {"point": "intermediate 2", "what": "an intermediate with the bond broken and a new group on the centre", "molecules": "Si₅H₁₁O₂⁻ + 3 H₂O", "free_energy_at_25_C_kJ_per_mol": {"ωB97M-V": -30.7, "PBE0-D3(BJ)": -22.7, "r²SCAN-D4": -28.2, "LC-ωPBE-D3(BJ)": -5.3, "ωB97M-V in C-PCM": -37.7}, "energy_without_thermal_terms_by_ωB97M-V_kJ_per_mol": -104.3, "centre": "Si2", "centre's_charge": 1.23, "centre's_neighbours": [{"atoms": "Si2–Si6", "group": "SiH₂(Si), which leaves", "length_ang": 4.282, "bond_order": 0, "charge": -0.32}, {"atoms": "Si2–O1", "group": "OH", "length_ang": 1.658, "bond_order": 0.75, "charge": -0.9, "hydrogen_bonds_accepted": 1, "angle_from_the_leaving_atom": 43}, {"atoms": "Si2–Si3", "group": "SiH₂(Si)", "length_ang": 2.356, "bond_order": 0.92, "charge": 0.1, "angle_from_the_leaving_atom": 76}, {"atoms": "Si2–O7", "group": "OH", "length_ang": 1.648, "bond_order": 0.78, "charge": -0.94, "hydrogen_bonds_accepted": 0, "angle_from_the_leaving_atom": 108}, {"atoms": "Si2–H12", "group": "H", "length_ang": 1.485, "bond_order": 0.89, "charge": -0.19, "angle_from_the_leaving_atom": 142}]}, {"point": "saddle 2", "what": "Between the two ends of its descents, H27 moves from O10 to Si6.", "unstable_mode_per_cm": "1138i", "that_mode_mostly_changes": ["O10–H27", "Si6–H27"], "free_energy_at_25_C_kJ_per_mol": {"ωB97M-V": -17.5, "PBE0-D3(BJ)": -14.6, "r²SCAN-D4": -28.0, "LC-ωPBE-D3(BJ)": -0.6, "ωB97M-V in C-PCM": -23.3}, "energy_without_thermal_terms_by_ωB97M-V_kJ_per_mol": -79.5, "centre": "Si2", "centre's_charge": 1.23, "centre's_neighbours": [{"atoms": "Si2–Si6", "group": "SiH₂(Si), which leaves", "length_ang": 4.068, "bond_order": 0, "charge": -0.09}, {"atoms": "Si2–O1", "group": "OH", "length_ang": 1.659, "bond_order": 0.75, "charge": -0.94, "hydrogen_bonds_accepted": 0, "angle_from_the_leaving_atom": 118}, {"atoms": "Si2–Si3", "group": "SiH₂(Si)", "length_ang": 2.366, "bond_order": 0.89, "charge": 0.08, "angle_from_the_leaving_atom": 69}, {"atoms": "Si2–O10", "group": "OH", "length_ang": 1.628, "bond_order": 0.85, "charge": -0.99, "hydrogen_bonds_accepted": 1, "angle_from_the_leaving_atom": 43}, {"atoms": "Si2–H12", "group": "H", "length_ang": 1.491, "bond_order": 0.87, "charge": -0.21, "angle_from_the_leaving_atom": 137}], "other_changing_bonds": [{"atoms": "Si6–H27", "length_ang": 1.83, "bond_order": 0.56}, {"atoms": "O10–H27", "length_ang": 1.262, "bond_order": 0.37}]}, {"point": "the products' complex", "molecules": "Si₅H₁₁O₂⁻ + 3 H₂O", "free_energy_at_25_C_kJ_per_mol": {"ωB97M-V": -114.1, "PBE0-D3(BJ)": -93.1, "r²SCAN-D4": -108.4, "LC-ωPBE-D3(BJ)": -98.2, "ωB97M-V in C-PCM": -112.9}, "energy_without_thermal_terms_by_ωB97M-V_kJ_per_mol": -178.2, "centre": "Si2", "centre's_charge": 1.25, "centre's_neighbours": [{"atoms": "Si2–Si6", "group": "SiH₃(Si), which leaves", "length_ang": 5.066, "bond_order": 0, "charge": 0.39}, {"atoms": "Si2–O1", "group": "O", "length_ang": 1.6, "bond_order": 0.94, "charge": -1.08, "hydrogen_bonds_accepted": 2}, {"atoms": "Si2–Si3", "group": "SiH₂(Si)", "length_ang": 2.367, "bond_order": 0.86, "charge": 0.07}, {"atoms": "Si2–O8", "group": "OH", "length_ang": 1.671, "bond_order": 0.72, "charge": -0.95, "hydrogen_bonds_accepted": 0}, {"atoms": "Si2–H12", "group": "H", "length_ang": 1.497, "bond_order": 0.85, "charge": -0.22}], "imaginary_modes_counted_as_real_per_cm": ["25i"]}], "net_reaction": {"about": "That bond's reaction with the neutral reagent, between separate molecules in the continuum with no explicit water, each at 1 mol/L but for water, which is pure. Against eight measured equilibria, ωB97M-V's net reactions are 28 kJ/mol (109%) too favourable for the four in which HF replaces a borate's OH, and 6 (47%) off on average for the rest.", "smiles": "O + O[SiH]1[SiH2][SiH2][SiH2][SiH2]1 >> O[SiH](O)[SiH2][SiH2][SiH2][SiH3]", "free_energy_at_25_C_kJ_per_mol": {"ωB97M-V": -90.4, "PBE0-D3(BJ)": -69.9, "r²SCAN-D4": -83.0, "LC-ωPBE-D3(BJ)": -79.1, "CCSD(T)": -82.4, "ωB97M-V in C-PCM": -92.0}, "energy_without_thermal_terms_by_ωB97M-V_kJ_per_mol": -114.3}, "other_saddles_or_held_points": {"about": "These are the structures' own B3LYP-D4 energies, with no thermal terms, above the reactants' complex. None is on the paths above.", "list": [{"between": ["the reactants' complex", "intermediate 2"], "is_a_saddle": true, "energy_kJ_per_mol": 92.2, "changing_bonds_ang": ["Si–Si 2.41", "Si–O 2.28", "O–H 1.51", "O–H 1.04"]}]}, "starts_in_the_search": 28473, "series": ["SiH(OH) in a ring of SiH₂, in which what changes is the ring's size", "SiH(OH)–SiH₂ in the ring SiH(OH)(SiH₂)₄ with each etchant"], "structures_ang": {"the separate cluster": ["O -2.512 -1.367 1.590", "Si -0.971 -0.918 1.117", "Si -0.404 -1.498 -1.100", "Si 1.392 -0.067 -1.670", "Si 1.587 1.478 0.109", "Si -0.496 1.389 1.199", "H -3.261 -1.011 1.086", "H -0.074 -1.629 2.065", "H -0.056 -2.937 -1.262", "H -1.563 -1.199 -1.987", "H 1.082 0.646 -2.940", "H 2.658 -0.825 -1.863", "H 1.958 2.842 -0.355", "H 2.640 1.004 1.049", "H -0.473 1.961 2.572", "H -1.506 2.131 0.392"], "the reactants' complex": ["O -1.060 0.759 0.243", "Si -1.690 -0.718 0.067", "Si -0.653 -2.273 1.520", "Si 1.530 -2.401 0.640", "Si 1.283 -1.966 -1.675", "Si -1.034 -1.682 -1.993", "O 0.795 1.353 2.019", "O 0.264 2.037 -1.641", "O -2.013 3.181 0.861", "O 0.923 3.740 0.518", "H 0.098 1.060 1.355", "H -3.180 -0.757 0.225", "H -1.281 -3.622 1.395", "H -0.649 -1.909 2.965", "H 2.195 -3.711 0.887", "H 2.388 -1.343 1.248", "H 1.995 -0.698 -2.009", "H 1.878 -3.046 -2.510", "H -1.336 -0.880 -3.213", "H -1.647 -3.032 -2.176", "H 1.560 0.785 1.849", "H -0.240 1.492 -0.960", "H 1.024 1.490 -1.889", "H -1.765 2.242 0.640", "H -1.151 3.635 0.816", "H 0.771 3.272 -0.334", "H 0.993 2.992 1.153"], "saddle 1": ["O -0.052 -1.691 -3.461", "Si -0.349 -1.215 -1.859", "Si 0.644 -2.744 -0.370", "Si 2.039 -1.523 1.073", "Si 2.344 0.592 0.081", "Si 0.611 0.903 -1.482", "O -0.586 1.311 2.296", "O -2.097 3.174 1.249", "O -3.217 0.925 -0.100", "O -0.997 -0.472 0.698", "H 0.876 -1.758 -3.733", "H -1.829 -1.233 -1.832", "H -0.379 -3.499 0.408", "H 1.445 -3.763 -1.116", "H 1.434 -1.395 2.426", "H 3.361 -2.193 1.256", "H 2.387 1.677 1.103", "H 3.658 0.608 -0.625", "H 1.193 1.436 -2.750", "H -0.364 1.915 -1.001", "H 0.356 1.522 2.357", "H -1.570 3.654 0.593", "H -1.455 2.505 1.661", "H -2.446 0.342 0.123", "H -2.960 1.780 0.307", "H -1.302 -1.227 1.219", "H -0.749 0.369 1.478"], "intermediate 1": ["O -0.278 2.123 1.582", "Si 0.020 1.041 0.272", "Si -0.526 1.550 -1.965", "Si 0.859 0.092 -3.202", "Si 2.490 -0.738 -1.720", "Si 1.374 -0.883 0.350", "O -1.511 0.163 0.703", "O -1.561 -1.448 2.872", "O -2.131 -1.817 -1.070", "O -0.437 0.857 4.072", "H 0.401 2.811 1.635", "H 1.397 1.783 -0.031", "H -0.161 2.957 -2.313", "H -1.935 1.364 -2.435", "H 1.450 0.689 -4.436", "H 0.038 -1.073 -3.645", "H 3.646 0.200 -1.645", "H 3.033 -2.043 -2.199", "H 0.758 -2.243 0.473", "H 2.381 -0.791 1.451", "H -2.281 0.742 0.823", "H -0.946 -2.179 2.715", "H -1.537 -0.905 2.039", "H -1.910 -1.098 -0.425", "H -1.456 -2.494 -0.920", "H -0.378 1.352 3.223", "H -0.798 -0.012 3.796"], "held point 1": ["O 0.416 0.598 1.661", "Si 0.339 -0.467 0.197", "Si -0.099 1.265 -1.359", "Si 1.559 1.132 -3.023", "Si 2.042 -1.179 -3.113", "Si 0.384 -2.091 -1.711", "O -0.924 -1.295 1.009", "O -0.135 -0.371 4.174", "O -2.778 -0.302 2.812", "O -1.673 2.230 2.234", "H 1.208 1.153 1.637", "H 1.801 -0.808 0.327", "H -0.200 2.654 -0.813", "H -1.405 0.996 -2.037", "H 2.757 1.935 -2.639", "H 1.089 1.661 -4.337", "H 3.408 -1.394 -2.549", "H 2.087 -1.672 -4.521", "H -0.804 -2.294 -2.615", "H 0.808 -3.495 -1.374", "H -1.315 -2.007 0.485", "H 0.167 -0.045 3.291", "H -1.097 -0.452 4.040", "H -2.596 0.654 2.686", "H -2.167 -0.714 2.158", "H -1.984 2.629 1.408", "H -0.887 1.679 1.973"], "intermediate 2": ["O -0.366 -1.589 1.396", "Si -1.851 -0.993 0.959", "Si -2.027 1.330 1.305", "Si -0.634 2.710 0.005", "Si 1.521 2.646 0.930", "Si 2.204 0.385 0.955", "O -2.246 -1.397 -0.590", "O -0.752 -0.469 -2.609", "O 0.691 -3.589 -0.220", "O 1.606 -1.704 -2.024", "H 0.449 -0.982 1.324", "H -2.839 -1.726 1.790", "H -3.462 1.676 1.072", "H -1.754 1.619 2.744", "H -0.639 2.212 -1.403", "H -1.243 4.073 -0.045", "H 2.348 3.693 0.243", "H 1.324 3.173 2.319", "H 2.720 0.353 -0.484", "H 3.554 0.545 1.637", "H -0.611 0.483 -2.487", "H -1.708 -1.021 -1.341", "H 0.133 -0.885 -2.433", "H -0.037 -4.109 -0.594", "H 0.258 -2.957 0.400", "H 1.307 -2.418 -1.408", "H 2.054 -1.059 -1.444"], "saddle 2": ["O 1.106 1.817 -1.773", "Si 1.564 0.223 -1.780", "Si -0.246 -1.122 -2.496", "Si -2.248 -0.854 -1.290", "Si -1.916 -1.340 0.996", "Si 0.275 -2.169 1.247", "O 0.087 2.026 2.322", "O 2.639 1.434 1.609", "O -0.890 2.629 -0.148", "O 2.145 -0.299 -0.352", "H -1.725 2.158 -0.289", "H 2.638 0.188 -2.814", "H -0.515 -0.839 -3.940", "H 0.132 -2.566 -2.420", "H -2.734 0.546 -1.478", "H -3.295 -1.739 -1.881", "H -2.074 -0.051 1.737", "H -3.051 -2.202 1.454", "H 0.439 -2.372 2.736", "H 0.144 -3.588 0.745", "H -0.331 1.216 2.651", "H 1.026 1.772 2.123", "H 2.509 0.781 0.863", "H -0.601 2.389 0.771", "H 0.347 2.088 -1.193", "H 3.154 0.958 2.277", "H 1.421 -1.082 0.323"], "the products' complex": ["O 0.349 1.481 -0.989", "Si -0.258 0.557 -2.145", "Si -1.406 -1.281 -1.193", "Si -0.202 -2.192 0.605", "Si -0.100 -0.643 2.370", "Si -2.144 0.495 2.556", "O -0.829 3.640 -0.068", "O 0.880 -0.060 -3.201", "O 3.008 -1.185 -1.858", "O 2.758 0.922 -0.167", "H -2.376 1.341 1.356", "H -1.186 1.293 -3.061", "H -2.722 -0.867 -0.618", "H -1.707 -2.369 -2.173", "H -0.873 -3.416 1.132", "H 1.175 -2.591 0.196", "H 0.986 0.350 2.151", "H 0.185 -1.338 3.658", "H -2.171 1.372 3.758", "H -3.264 -0.477 2.664", "H -0.398 2.802 -0.424", "H -1.570 3.323 0.468", "H 1.640 -0.534 -2.781", "H 2.727 -1.990 -1.398", "H 2.995 -0.475 -1.162", "H 2.692 0.688 0.771", "H 1.810 1.155 -0.447"]}, "run_times": ["search by a learned potential (OrbMol-v2) plus a model of solvation, 3 runs (27 atoms): 878 to 1,128 s each on 32 vCPUs (AMD EPYC).", "convergence of saddles, with the descents to their ends, by B3LYP-D4 in C-PCM water, in PySCF, 13 runs (27 atoms): 494 to 1,651 s each on 8 vCPUs (AMD EPYC, Intel Xeon).", "relaxation of the lowest candidates by B3LYP-D4 in C-PCM water, in PySCF, 8 runs (16 to 27 atoms): 203 to 645 s each on 8 vCPUs (AMD EPYC, Intel Xeon).", "vibrations by B3LYP-D4 in C-PCM water, in PySCF, 8 runs (27 atoms): 453 to 790 s each on 32 vCPUs (AMD EPYC, Intel Xeon).", "def2-TZVPD single points in PySCF, in four functionals in SMD water, and in ωB97M-V also in C-PCM and a vacuum, 13 runs (3 to 27 atoms): 18 to 1,310 s each on 4 vCPUs (AMD EPYC, Intel Xeon).", "search by a learned potential (OrbMol-v2) plus a model of solvation, 5 runs (11 to 27 atoms): 147 to 1,056 s each on 16 vCPUs (AMD EPYC).", "relaxed scan of a bond by B3LYP-D4 in C-PCM water, in PySCF (27 atoms): 442 s on 8 vCPUs (Intel Xeon).", "vibrations by B3LYP-D4 in C-PCM water, in PySCF, 2 runs (16 to 19 atoms): 179 to 313 s each on 16 vCPUs (AMD EPYC).", "relaxation of the lowest candidates by B3LYP-D4 in C-PCM water, in PySCF, 2 runs (3 to 11 atoms): 17 to 108 s each on 4 vCPUs (AMD EPYC).", "vibrations by B3LYP-D4 in C-PCM water, in PySCF, 2 runs (3 to 11 atoms): 7 to 101 s each on 4 vCPUs (AMD EPYC).", "search by a learned potential (OrbMol-v2) plus a model of solvation (3 atoms): 10 s on 4 vCPUs (AMD EPYC)."]}